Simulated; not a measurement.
{"formula": "NaBaPdH3", "space_group": "P6_3/mmc", "property": "band gap", "method": {"name": "HSE06, without phonons or spin–orbit coupling, but for the values that name the coupling", "program": "dft", "known_error": "In our tests on nine compounds of Pd, Pt or Ir without moments, none an oxide, fluoride or chloride, HSE06 missed the measured gap by 0.3 eV on average, either way."}, "notes": ["HSE06's band edges were sought on its k-mesh, at points where the ground state's bands lie at or near their edges, and where its own levels pointed to a narrower gap. So a place that symmetry doesn't fix is usually taken from those bands, and is only rough.", "Coordinates of k are in the reciprocal axes of the conventional cell."], "structure": {"cell": {"a": 6.066, "c": 6.055}, "sites": [["Na", "2a", 0, 0, 0], ["Ba", "2c", "1/3", "2/3", 0.25], ["Pd", "2d", "1/3", "2/3", 0.75], ["H", "6h", 0.8312, 0.6624, 0.25]], "relaxed_in": "r²SCAN", "starting_structure": "a calculated one from the Materials Project"}, "values": {"band_gap_eV": 2.34, "gap_type": "indirect", "valence_top_at": "M", "conduction_bottom_at": "near k = (0.49, 0, 0.44)", "least_direct_gap_eV": 2.76, "least_direct_gap_at": "near k = (0.49, 0, 0.39)", "band_gap_with_spin_orbit_eV": 2.34}, "ground_state": {"method": "r²SCAN", "program": "dft", "energy_above_hull_meV_per_atom": 0, "band_gap_eV": 1.84, "magnetic_order": "none"}, "notes_on_the_results": {"notes": ["Spin–orbit coupling doesn't change the gap in r²SCAN on this structure, and so is taken not to change HSE06's."]}, "run_times": {"this_property": ["HSE06 single point with band energies (12 atoms, 4×4×4 k-mesh, bands at 6 k-points): 18 s on 16 vCPUs (AMD EPYC).", "r²SCAN+SOC single point with band energies (12 atoms, 4×4×4 k-mesh, with a search for the band edges over many further k-points): 8 s on 16 vCPUs (AMD EPYC).", "Together these used 6.9 vCPU-minutes.", "Of these, the runs added for a study of the band edges with spin–orbit coupling (methods run: r²SCAN+SOC) used 2.1 vCPU-minutes.", "A calculation may also rest on runs that weren't added for it."]}}